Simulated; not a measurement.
{"formula": "AgAuHF6", "space_group": "P1", "property": "a calculation that gave no result", "of": {"calculation": "a search for hops corrected by DFT", "settings": {"ion": "Ag", "by": "interstitial", "directions": 1}}, "method": {"name": "a search for hops corrected by DFT, for the crystal as relaxed in r²SCAN", "program": "UPET 0.3.1, and the DFT code"}, "notes": ["The remaining notes are on the crystal's structure and ground state.", "r²SCAN can choose the wrong magnetic order, or give one to a crystal that really has none."], "caution": "The crystal's structure or ground state is in some doubt; see the notes after the results.", "structure": {"cell": {"a": 4.77, "b": 4.752, "c": 5.865, "alpha": 107.53, "beta": 97.26, "gamma": 92.25}, "sites": [["Ag", "1a", 0, 0, 0], ["Au", "1a", 0.5273, 0.685, 0.3409], ["H", "1a", 0.4696, 0.1791, 0.8259], ["F", "1a", 0.2951, 0.6951, 0.0422], ["F", "1a", 0.2633, 0.3778, 0.3556], ["F", "1a", 0.275, 0.0807, 0.743], ["F", "1a", 0.7228, 0.2953, 0.9441], ["F", "1a", 0.7975, 0.9891, 0.316], ["F", "1a", 0.7531, 0.6682, 0.6301]], "relaxed_in": "r²SCAN", "starting_structure": "a calculated one from the Alexandria database"}, "ground_state": {"method": "r²SCAN", "program": "dft", "energy_above_hull_meV_per_atom": 35, "magnetic_order": "antiferromagnetic"}, "notes_on_the_results": {"notes": ["No barrier is given for interstitial Ag, since DFT didn't settle the saddle in 10 steps from the learned potential's structure. The search ran in the learned potential PET-OMat, in a supercell of 72 atoms that repeats every 9.5 Å, with the crystal's lattice held. The interstitial is made by adding Ag²⁺, against a uniform background charge. As the potential relaxes it, without DFT, the interstitial is at (0.01, 0.38, 0.67), with 6 F at 2.19 to 2.52 Å and 2 H at 2.76 to 2.92 Å. Energies are counted from the interstitial's lowest form, and the potential's values, with the same correction for the cell's size, are in brackets. Those values, all of the potential's other figures below and the lengths of the hops come from structures that the potential relaxed and DFT didn't. The hop calculated in r²SCAN is one in which 2 atoms move together, by 3.81 and 3.00 Å, with its saddle at 0.76 eV (0.54). DFT's steps broke off before they had settled the saddle at 0.76 eV, so that energy is only the last step's, and is no result. The potential's own energies, on structures that it relaxed and DFT didn't, give 0.54 eV. Taken as they stand, DFT's give a path along [011] at 0.76 eV, which includes −0.10 eV for the cell's size, from structures that the potential relaxed and DFT didn't. That figure comes from a run that broke down, so it is no result. For such a defect a potential can be much farther from DFT than for a simple ion in a salt. In the supercell the potential has 0.64 eV for the saddle that limits its own easiest path, and on the same structures, with no atom moved, a second potential, MACE-MPA-0, has 0.73 eV.", "The remaining notes are on the crystal's structure and ground state.", "Without a U, the gap in r²SCAN of a compound with moments on an open d shell can be several times too narrow."]}, "run_times": {"this_calculation": ["The learned potential PET-OMat, relaxations and nudged elastic bands for an interstitial's hops, then single points of the smaller cell in MACE-MPA-0 (73 atoms, at least 10 paths, minima and saddles relaxed again with 289 atoms): 57 min on 16 vCPUs (Intel Xeon).", "The learned potential PET-OMat, finite-difference Hessian to precondition DFT's steps, 2 runs (73 atoms): 39 to 65 s each on 4 vCPUs.", "r²SCAN single point, 19 runs (73 atoms, 6 k-points, spin-polarised, charged cell): 16 s to 2.2 min each on 16 vCPUs, summing to 11 min.", "Together these used 18 vCPU-hours."]}}